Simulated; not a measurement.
{"formula": "Ba2UO2N2", "space_group": "I4/mmm", "property": "band gap", "method": {"name": "HSE06, without phonons or spin–orbit coupling, but for the values that name the coupling", "program": "dft", "known_error": "In our three tests on gaps that end in an empty f level, HSE06 without spin–orbit coupling lay 0 to 1.1 eV above the measured optical gap."}, "notes": ["The change that spin–orbit coupling makes to the gap is from HSE06 made self-consistent with it.", "Coordinates of k are in the reciprocal axes of the conventional cell.", "The remaining notes are on the crystal's structure and ground state.", "In our tests against measurement, r²SCAN bound U₂N₃ too strongly, by 0.12 to 0.15 eV per atom, though it had UN's formation energy right."], "structure": {"cell": {"a": 4.281, "c": 13.803}, "sites": [["Ba", "4e", 0, 0, 0.352], ["U", "2a", 0, 0, 0], ["O", "4e", 0, 0, 0.1587], ["N", "4c", 0, 0.5, 0]], "relaxed_in": "r²SCAN", "starting_structure": "a calculated one from the Alexandria database"}, "values": {"band_gap_eV": 1.92, "gap_type": "direct", "valence_top_at": "zone-boundary point k = (0.5, 0.5, 0)", "conduction_bottom_at": "zone-boundary point k = (0.5, 0.5, 0)", "least_direct_gap_eV": 1.92, "band_gap_with_spin_orbit_eV": 1.66, "least_direct_gap_with_spin_orbit_eV": 1.66}, "ground_state": {"method": "r²SCAN", "program": "dft", "energy_above_hull_meV_per_atom": 0, "band_gap_eV": 1.15, "band_gap_with_spin_orbit_eV": 0.85, "magnetic_order": "none"}, "notes_on_the_results": {"notes": ["The valence bands are as high at the zone-boundary point k = (0.5, 0.5, 0.5), to within 0.01 eV."]}, "run_times": {"this_property": ["HSE06 single point with band energies, 2 runs (7 atoms): 10 s (32 k-points, bands at 1 k-point) and 56 s (147 k-points, bands at 5 k-points) on 16 vCPUs (Intel Xeon).", "HSE06+SOC single point with band energies (7 atoms, 32 k-points, bands at 1 k-point): 47 s on 16 vCPUs (Intel Xeon).", "Together these used 30 vCPU-minutes."]}}